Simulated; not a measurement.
{"formula": "C14H23NO2", "space_group": "P-1", "property": "spin–orbit splittings at the band edges", "method": {"name": "r²SCAN with spin–orbit coupling", "program": "dft", "known_error": "In our tests on 11 semiconductors with no atom heavier than tellurium, r²SCAN's split-off energies were typically 5% under the measured ones (in Carrier and Wei, arXiv:cond-mat/0403409), while its gaps are usually too narrow, and its spin splittings have had only one test against measurement (Sakano et al., arXiv:1205.3005)."}, "notes": ["The bands, and so the gap, were made self-consistent with spin–orbit coupling, with no atom moved.", "The crystal has an inversion, which with time reversal keeps every level twofold, so no band's spins are split.", "Coordinates of k are in the reciprocal axes of the conventional cell.", "The remaining notes are on the crystal's structure and ground state.", "In a crystal of molecules, the gap in r²SCAN+rVV10 was typically 35 to 45% narrower than by G₀W₀ in our tests."], "structure": {"cell": {"a": 5.186, "b": 8.578, "c": 13.651, "alpha": 76.96, "beta": 79.02, "gamma": 80.68}, "sites": [["C", "2i", 0.0065, 0.4578, 0.1496], ["C", "2i", 0.0519, 0.3359, 0.3345], ["C", "2i", 0.0736, 0.305, 0.2271], ["C", "2i", 0.089, 0.1777, 0.4126], ["C", "2i", 0.1259, 0.2369, 0.5058], ["C", "2i", 0.2173, 0.6613, 0.2099], ["C", "2i", 0.156, 0.1027, 0.0581], ["C", "2i", 0.2123, 0.5743, 0.1246], ["C", "2i", 0.326, 0.5703, 0.3046], ["C", "2i", 0.3095, 0.366, 0.4597], ["C", "2i", 0.3318, 0.0658, 0.3761], ["C", "2i", 0.3342, 0.2023, 0.1938], ["C", "2i", 0.3451, 0.0401, 0.2685], ["C", "2i", 0.3692, 0.1835, 0.083], ["H", "2i", -0.0152, 0.2848, 0.7647], ["H", "2i", -0.0434, 0.1607, 0.0809], ["H", "2i", 0.0206, 0.5756, 0.9202], ["H", "2i", 0.0644, 0.7102, 0.4579], ["H", "2i", 0.0855, 0.7701, 0.7643], ["H", "2i", 0.088, 0.883, 0.574], ["H", "2i", 0.1462, 0.6001, 0.6458], ["H", "2i", 0.1703, 0.6675, 0.0585], ["H", "2i", 0.1844, 0.48, 0.8206], ["H", "2i", 0.1727, 0.9819, 0.2657], ["H", "2i", 0.1612, 0.9766, 0.097], ["H", "2i", 0.2103, 0.1427, 0.5633], ["H", "2i", 0.1833, 0.106, 0.9764], ["H", "2i", 0.3362, 0.7606, 0.18], ["H", "2i", 0.2798, 0.4635, 0.5012], ["H", "2i", 0.3376, 0.949, 0.4289], ["H", "2i", 0.4097, 0.5125, 0.1023], ["H", "2i", 0.3785, 0.3024, 0.0331], ["H", "2i", 0.4386, 0.8862, 0.9347], ["H", "2i", 0.4401, 0.1694, 0.7234], ["H", "2i", 0.5012, 0.261, 0.2012], ["H", "2i", 0.5131, 0.1155, 0.3771], ["H", "2i", 0.518, 0.3162, 0.4568], ["O", "2i", 0.417, 0.0589, 0.7603], ["O", "2i", 0.4824, 0.6325, 0.3391], ["N", "2i", 0.2469, 0.4283, 0.3557]], "relaxed_in": "r²SCAN+rVV10", "starting_structure": "a measured one from the Crystallography Open Database"}, "values": {"r²SCAN_gap_without_the_coupling_eV": 4.95, "r²SCAN_gap_with_the_coupling_eV": 4.95, "valence_top_at": "zone-boundary point k = (0, 0, 0.5)", "conduction_bottom_at": "zone-boundary point k = (0.5, 0.5, 0)", "valence_spin_splitting_meV": 0, "valence_spin_splitting_coefficient_α_eV_Å": 0, "conduction_spin_splitting_meV": 0, "conduction_spin_splitting_coefficient_α_eV_Å": 0}, "ground_state": {"method": "r²SCAN+rVV10", "program": "dft", "energy_above_hull_meV_per_atom": 92, "magnetic_order": "none"}, "notes_on_the_results": {"notes": ["Without the coupling, neither edge is a threefold level that lies clear of the other bands, so no split-off energy is given.", "The remaining notes are on the crystal's structure and ground state.", "Its volume ends 5% smaller than in the measured structure from which it began. The calculation leaves out thermal and zero-point expansion."]}, "run_times": {"this_property": ["r²SCAN single point, 2 runs (80 atoms): 6 s (20 k-points) and 40 s (80 k-points) on 16 vCPUs.", "r²SCAN single point with band energies, 3 runs (80 atoms, 20 k-points): from 9 s (bands at 15 k-points) to 46 s (bands at 80 k-points) on 16 vCPUs, summing to 91 s.", "r²SCAN+SOC single point with band energies (80 atoms, 20 k-points, with a search for the band edges over many further k-points): 48 s on 16 vCPUs (Intel Xeon).", "Together these used 49 vCPU-minutes."]}}